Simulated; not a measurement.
{"formula": "Ho2Co12P7", "space_group": "P-6", "property": "orbital make-up of the electronic states", "method": {"name": "r²SCAN, with Löwdin's projections of the states", "program": "our DFT code", "known_error": "In our tests on 61 crystals, our DFT code and VASP agreed within 0.05 eV on a centre and 1 point on a share nine times in ten, but another choice of orbitals often changes a share by 10 to 60% of itself, and typically moves a centre by 0.1 eV, or by 0.3 for an early metal's d and 0.7 for a metal's p."}, "notes": ["Our DFT code projects the states on free atoms' orbitals, made orthogonal by Löwdin's method, and our own script averages over energy, so counts and shares are approximate.", "A shell's centre is the mean energy of the middle 80% of its filled states, over all its element's atoms, and its marks are the means around their 10% and 90% points. Its count includes its share of the bonds, so a formally empty shell has one too.", "Energies are from the Fermi level, and states are counted down to −12 eV, or −17 for Ho 5d and P 3p. A shell may have gaps between its marks, so its centre is a mean and needn't be a level. Weight in a distant band can pull a mark far out, and the centre too.", "Densities of states are of both spins, and are converged to about 5%, except beside narrow peaks and in dips. Those at the Fermi level are averaged over about 0.1 eV, so beside a steep edge they take in its tail.", "The rest of the states lies in shells that aren't named, such as most elements' outer s, or in no orbital, as between the atoms. Most metals' empty p shells aren't projected on, so their neighbours' counts and shares take in part of that weight.", "The d shell of Ho is wide enough to take in part of the neighbours' states, so its weight in the filled states and at the Fermi level can be too high.", "The remaining notes are on the crystal's structure and ground state.", "Ho is calculated as trivalent, with its 4f electrons held in the core, so their moment and levels are left out. Its PAW file is pslibrary's, regenerated with an added f projector that was set by agreement with VASP.", "r²SCAN puts the magnetic metals Cr, Fe and Co too low in energy beside many of their compounds, so one that has been made can seem unstable, most of all where that element is among its competing phases.", "r²SCAN can give a metal moments that are too large, or that the real one lacks, and can choose the wrong order."], "structure": {"cell": {"a": 8.905, "c": 3.584}, "sites": [["Ho", "1a", 0, 0, 0], ["Ho", "1d", "1/3", "2/3", 0.5], ["Co", "3j", 0.0986, 0.3931, 0], ["Co", "3j", 0.3937, 0.2143, 0], ["Co", "3k", 0.0488, 0.7662, 0.5], ["Co", "3k", 0.54, 0.1087, 0.5], ["P", "1e", "2/3", "1/3", 0], ["P", "3j", 0.0759, 0.6304, 0], ["P", "3k", 0.2629, 0.0412, 0.5]], "relaxed_in": "r²SCAN", "starting_structure": "a calculated one from the Materials Project"}, "values": {"filled_shells": {"Ho 5d": {"electrons_per_atom": 2.5, "centre_eV": null, "lower_mark_eV": null, "upper_mark_eV": -0.7}, "Co 3d": {"electrons_per_atom": 7.9, "centre_eV": -2.26, "lower_mark_eV": -4.8, "upper_mark_eV": -0.8}, "P 3p": {"electrons_per_atom": 3.7, "centre_eV": -5.49, "lower_mark_eV": -7.4, "upper_mark_eV": -2.8}}, "states_at_the_fermi_level_per_eV_per_atom": 0.4, "mean_states_per_eV_per_atom_in_ranges_from_the_fermi_level": {"−1.5 to 0 eV": 1.07, "−0.3 to 0 eV": 0.42, "0 to 0.3 eV": 0.39, "0 to 1.5 eV": 0.54}, "shares_at_the_fermi_level_percent": {"Co 3d": 74, "P 3p": 13, "Ho 5d": 7, "the rest": 6}, "states_at_the_fermi_level_per_eV_per_atom_of_its_element": {"Ho 5d": 0.31, "Co 3d": 0.51, "P 3p": 0.15}}, "ground_state": {"method": "r²SCAN", "program": "our DFT code", "energy_above_hull_meV_per_atom": 1, "magnetic_order_without_4f_moments": "ferromagnetic"}, "notes_on_the_results": {"notes": ["Part of Ho 5d lies far down, among the s bands, which pull its lower mark down to −10.4 eV, and can pull its centre too, which comes out at −3.76 eV, so neither is given as a value.", "Within 1.5 eV of the Fermi level the density of states, per eV and atom and averaged over about 0.1 eV, is highest (1.83) at −1.35 eV. Within 1.5 eV of the Fermi level it is lowest (0.35) at +0.10 eV."]}, "run_times": {"this_property": ["Our DFT code, r²SCAN single point with density of states (21 atoms, 250 k-points, 1,458-point k-mesh for the density of states, spin-polarised): 4.2 min on 16 vCPUs (AMD EPYC)."]}}